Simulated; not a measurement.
{"formula": "Ti3WC4", "space_group": "R-3m", "property": "electric field gradients and quadrupole couplings", "method": {"name": "r²SCAN", "program": "dft", "known_error": "In our tests on 74 crystals, 83 quadrupole couplings of various elements lay typically 10% from the measured ones, and within 25% four times in five, though small ones can be far off."}, "notes": ["The gradients are for atoms at rest. Vzz is the tensor's principal value of largest size. A coupling is the size of eQVzz/h, for the isotope's tabulated quadrupole moment Q (Stone, IAEA, INDC(NDS)-0833, 2021). A site's number counts its element's sites in the structure's order.", "Spin–orbit coupling is left out, which can move the gradients at and beside W. In our tests it moved some heavy elements' by next to nothing, and Bi's in Bi₂Se₃ by over half.", "We haven't compared a gradient at W with measurement, so the known error doesn't cover it."], "caution": "Some of these results are doubtful; see the notes after them.", "values": {"sites": {"Ti1": {"Vzz_1e21_V_per_m2": 0.05, "asymmetry": 0.0, "Vzz_axis": "along c", "isotope": "49Ti", "quadrupole_coupling_size_MHz": 0.32, "highest_NQR_line_MHz": 0.068}, "Ti2": {"Vzz_1e21_V_per_m2": 0.81, "asymmetry": 0.0, "Vzz_axis": "along c", "isotope": "49Ti", "quadrupole_coupling_size_MHz": 4.83, "highest_NQR_line_MHz": 1.03}, "W": {"Vzz_1e21_V_per_m2": -11.1, "asymmetry": 0.0}, "C1": {"Vzz_1e21_V_per_m2": -0.31, "asymmetry": 0.0}, "C2": {"Vzz_1e21_V_per_m2": 0.04, "asymmetry": 0.0}}}, "structure": {"cell": {"a": 3.059, "c": 30.114}, "sites": [["Ti", "3a", 0, 0, 0], ["Ti", "6c", 0, 0, 0.2506], ["W", "3b", 0, 0, 0.5], ["C", "6c", 0, 0, 0.125], ["C", "6c", 0, 0, 0.375]], "relaxed_in": "r²SCAN", "starting_structure": "a calculated one from the Materials Project"}, "ground_state": {"method": "r²SCAN", "program": "dft", "energy_above_hull_meV_per_atom": 57, "magnetic_order": "none"}, "notes_on_the_results": {"notes": ["At Ti1, a coarser mesh of k-points changes the gradient by 11%.", "At W, C1 and C2, a coarser mesh of k-points may change the gradient by up to a quarter, or by 0.04 × 10²¹ V/m² where it is small.", "The remaining notes are on the crystal's structure and ground state.", "Another structure of this formula, one from Alexandria in space group I4/mmm, lies 42 meV per atom below the crystal."]}, "run_times": {"this_property": ["r²SCAN single point with electric field gradients, 2 runs (8 atoms): 8 s (5,292 k-points) and 10 s (2,646 k-points) on 16 vCPUs."]}}